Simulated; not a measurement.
{"formula": "KTlTcBr6", "space_group": "P-31c", "property": "orbital make-up of the electronic states", "method": {"name": "r²SCAN+rVV10, with Löwdin's projections of the states", "program": "our DFT code", "known_error": "In our tests on 61 crystals, our DFT code and VASP agreed within 0.05 eV on a centre and 1 point on a share nine times in ten, but another choice of orbitals often changes a share by 10 to 60% of itself, and typically moves a centre by 0.1 eV, or by 0.3 for an early metal's d and 0.7 for a metal's p."}, "notes": ["Our DFT code projects the states on free atoms' orbitals, made orthogonal by Löwdin's method, and our own script averages over energy, so counts and shares are approximate.", "A shell's centre is the mean energy of the middle 80% of its filled states, over all its element's atoms, and its marks are the means around their 10% and 90% points. Its count includes its share of the bonds, so a formally empty shell has one too.", "Energies are from the valence-band top, and states are counted down to −12 eV, or −17 for K 3p, Tl 6s, Tl 6p and Br 4p. A shell may have gaps between its marks, so its centre is a mean and needn't be a level. Weight in a distant band can pull a mark far out, and the centre too.", "The shares of the highest filled and the lowest empty state are means over any states that are degenerate with them. Those within 0.3 eV can differ, since a flatter band nearby can outweigh that state.", "The rest of the states lies in shells that aren't named, such as most elements' outer s, or in no orbital, as between the atoms. Most metals' empty p shells aren't projected on, so their neighbours' counts and shares take in part of that weight.", "These states are calculated without spin–orbit coupling, which would split Br 4p and Tl 6p.", "The remaining notes are on the crystal's structure and ground state.", "Without a U, the gap in r²SCAN+rVV10 of a compound with moments on an open d shell can be several times too narrow.", "r²SCAN+rVV10 can choose the wrong magnetic order, or give one to a crystal that really has none."], "structure": {"cell": {"a": 7.76, "c": 11.879}, "sites": [["K", "2c", "1/3", "2/3", 0.25], ["Tl", "2b", 0, 0, 0], ["Tc", "2d", "2/3", "1/3", 0.25], ["Br", "12i", 0.0692, 0.4019, 0.6266]], "relaxed_in": "r²SCAN+rVV10", "starting_structure": "a calculated one from the Alexandria database"}, "values": {"filled_shells": {"K 3p": {"electrons_per_atom": 6.0, "centre_eV": -12.38, "lower_mark_eV": -12.4, "upper_mark_eV": -12.4}, "Tl 6s": {"electrons_per_atom": 1.9, "centre_eV": -3.69, "lower_mark_eV": -5.0, "upper_mark_eV": -0.5}, "Tl 6p": {"electrons_per_atom": 0.8, "centre_eV": null, "lower_mark_eV": null, "upper_mark_eV": -1.1}, "Tc 4d": {"electrons_per_atom": 5.3, "centre_eV": -2.92, "lower_mark_eV": -4.0, "upper_mark_eV": -0.5}, "Br 4p": {"electrons_per_atom": 5.4, "centre_eV": -1.92, "lower_mark_eV": -3.9, "upper_mark_eV": -0.6}}, "shares_within_0.3_eV_of_the_valence_band_top_percent": {"Br 4p": 73, "Tc 4d": 13, "Tl 6s": 12, "the rest": 1}, "shares_within_0.3_eV_of_the_conduction_band_bottom_percent": {"Tc 4d": 77, "Br 4p": 18, "Tl 6p": 2, "the rest": 2}, "shares_of_the_highest_filled_state_percent": {"Br 4p": 78, "Tl 6s": 22, "the rest": 1}, "shares_of_the_lowest_empty_state_percent": {"Tc 4d": 76, "Br 4p": 17, "Tl 6p": 5, "the rest": 3}}, "ground_state": {"method": "r²SCAN+rVV10", "program": "our DFT code", "energy_above_hull_meV_per_atom": 90, "magnetic_order": "antiferromagnetic"}, "notes_on_the_results": {"notes": ["Part of Tl 6p lies far down, among the s bands, which pull its lower mark down to −14.3 eV, and can pull its centre too, which comes out at −4.69 eV, so neither is given as a value.", "The highest energy at which K 3p holds most of the states is −12.34 eV, and the next band begins 2.15 eV above that."]}, "run_times": {"this_property": ["Our DFT code, r²SCAN+rVV10 single point with density of states (18 atoms, 48 k-points, 405-point k-mesh for the density of states, spin-polarised): 2.0 min on 16 vCPUs (Intel Xeon)."]}}